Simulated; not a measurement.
{"molecule": "W(NtBu)", "what": "The cross section and rate for the ionisation of (tert-butylimido)tungsten by electrons, with its polarisability, in the gas", "formula": "C4H9NW", "ligands": {"NtBu": "tert-butylimido"}, "about": "Each species is calculated as one molecule in vacuum, in its lowest form found. Molecules are chosen to fill series, and some have never been made.", "series": ["The ions of M(NtBu), in the gas", "The ions of WX (X doubly bound), in the gas", "The ions of W(NtBu)(NMe2)ₙ, in the gas"], "method": {"structure": "The lowest form found of the neutral, a triplet, from starts that the learned potential OrbMol-v2 proposed. It was relaxed in ωB97X-D3(BJ), in PySCF.", "cross_section": "The binary-encounter-Bethe (BEB) model of Kim and Rudd (Phys. Rev. A 50, 3954), a formula with no fitted constant, on the binding and kinetic energies of Hartree–Fock orbitals from PySCF 2.15.1. Those are in def2-TZVP. The level with the largest share (80%) of the orbital that ωB97X-D3(BJ)'s ion lacks is moved to ωB97M-V's vertical ionisation energy, as is any that lies above that, and the others keep Hartree–Fock's energies, which are often too deep. The rates depend strongly on those levels, so they're rougher than the peak. It's the total over all the ions that a collision gives, but leaves out excitation followed by autoionisation. Orbitals of like energies are listed together. Atoms beyond Ne have that basis uncontracted, and SBKJC core potentials, after Huo and Kim (Chem. Phys. Lett. 319, 576). Ionisation from those cores is left out.", "on_G₀W₀'s_levels": "The same sum, on ωB97X-D3(BJ)'s orbitals in that basis, with their binding energies from PySCF's G₀W₀ (density-fitted, by analytic continuation), and with no level moved. Each estimates a band of the photoelectron spectrum, without spin–orbit coupling, though beyond about 20 eV a real band often breaks up into satellites. Levels that DFT puts deeper than 40 eV only keep DFT's energies, and are marked so. A level's make-up is Löwdin's, in the free atoms' orbitals. Each spin has levels of its own, which only roughly stand for the ion's multiplets.", "dipole_and_polarisability": "ωB97M-V without its VV10 term, in PySCF, with all electrons in x2c-TZVPPall and diffuse functions. The polarisability is the electronic part alone, from the dipole in small static fields."}, "checks_against_measurements": ["On 1 measured peak cross section of a transition metal's compound, BEB on Hartree–Fock's levels is off by 0.30 Å² (2.0%), but that is too few to judge. BEB on G₀W₀'s levels is off by 9.7%.", "The rates, and the cross sections away from the peak, aren't checked.", "On 23 measured first photoelectron bands of transition metals' compounds (mostly closed shells), G₀W₀ is off by a mean of 0.25 eV (2.6%) and at most 0.7 eV, which passes the limit of 5% that was set beforehand. Their deeper levels aren't checked.", "On 16 measured polarisabilities (of hydrides, halides, three metallocenes and OsO4), ωB97M-V is off by a mean of 0.31 Å³ (3.6%), which passes the limit of 6% that was set beforehand, as do its trends. It had no case like this one, so this counts as unchecked."], "doubts": ["Some of these results are doubtful; see the notes after them."], "vertical_ionisation_energy_eV": {"ωB97M-V": 6.76, "PBE0-D3(BJ)": 6.37, "r²SCAN-D4": 6.24, "B2GP-PLYP-D3(BJ)": 6.65, "CCSD(T)": 6.71}, "Hartree–Fock_orbitals_[binding_eV,kinetic_eV,electrons]": [[6.1, 9.8, 1, "moved to the ionisation energy"], [8.9, 23.3, 1], [10.1, 45.0, 2], [10.8, 39.0, 2], [11.8, 43.1, 2], [13.3, 33.2, 2], [13.8, 33.9, 2], [14.1, 38.9, 2], [14.2, 28.5, 2], [15.1, 27.2, 4], [16.8, 27.6, 4], [17.3, 33.3, 2], [20.3, 43.2, 2], [25.6, 34.8, 4], [26.3, 48.0, 1], [27.7, 47.3, 1], [31.4, 40.8, 1], [32.5, 47.3, 1], [50.2, 51.1, 2], [52.8, 49.0, 1], [55.7, 48.9, 3], [91.9, 37.0, 1], [95.1, 36.0, 1], [305.8, 435.9, 8], [423.6, 601.9, 2]], "BEB_cross_section_Å²": {"8 eV": 0.402, "10 eV": 1.11, "12 eV": 2.11, "15 eV": 3.94, "20 eV": 7.72, "30 eV": 12.9, "50 eV": 16.9, "70 eV": 17.7, "100 eV": 17.0, "200 eV": 13.4, "500 eV": 7.83, "1000 eV": 4.74}, "its_peak": {"eV": 70, "Å²": 17.7}, "BEB_rate_coefficient_for_Maxwellian_electrons_m³_per_s": {"kT = 2 eV": {"value": 1.4e-15, "with_the_methods'_highest_and_lowest_ionisation_energies": [1.4e-15, 1.8e-15]}, "kT = 3 eV": {"value": 6.9e-15, "with_the_methods'_highest_and_lowest_ionisation_energies": [6.9e-15, 8.3e-15]}, "kT = 5 eV": {"value": 3.2e-14, "with_the_methods'_highest_and_lowest_ionisation_energies": [3.2e-14, 3.6e-14]}, "kT = 10 eV": {"value": 1.4e-13, "with_the_methods'_highest_and_lowest_ionisation_energies": [1.4e-13, 1.5e-13]}}, "on_G₀W₀'s_levels": {"G₀W₀_levels_[binding_eV,kinetic_eV,electrons,make-up]": [[6.4, 14.4, 1, "84% W 6s"], [7.4, 43.7, 2, "99% W 5d"], [7.8, 19.7, 1, "74% W 6s, 24% W 5d"], [10.3, 42.8, 4, "46% N 2p, 27% W 5d"], [12.5, 33.8, 4, "58% C 2p, 28% H 1s"], [12.9, 40.0, 2, "44% C 2p, 24% H 1s"], [13.3, 29.2, 2, "57% C 2p, 41% H 1s"], [14.1, 27.6, 4, "57% C 2p, 34% H 1s"], [15.4, 28.0, 4, "64% C 2p, 23% H 1s"], [15.8, 34.2, 2, "50% C 2p"], [18.0, 44.0, 2, "25% C 2p, 21% C 2s"], [22.5, 35.7, 4, "47% C 2s, 32% H 1s"], [23.1, 48.7, 2, "32% N 2s, 26% C 2s"], [27.0, 43.8, 2, "45% C 2s, 24% N 2s"], [46.7, 50.7, 2, "100% W 5p", "DFT's"], [48.9, 49.5, 4, "98% W 5p", "DFT's"], [83.9, 37.2, 2, "98% W 5s", "DFT's"], [279.8, 435.5, 8, "99% C 1s", "DFT's"], [392.2, 601.3, 2, "100% N 1s", "DFT's"]], "BEB_cross_section_Å²": {"8 eV": 0.637, "10 eV": 1.95, "12 eV": 3.42, "15 eV": 6.0, "20 eV": 10.6, "30 eV": 16.5, "50 eV": 20.6, "70 eV": 21.2, "100 eV": 20.1, "200 eV": 15.6, "500 eV": 9.01, "1000 eV": 5.43}, "its_peak": {"eV": 66, "Å²": 21.2}, "BEB_rate_coefficient_for_Maxwellian_electrons_m³_per_s": {"kT = 2 eV": 2.2e-15, "kT = 3 eV": 1.1e-14, "kT = 5 eV": 4.6e-14, "kT = 10 eV": 1.8e-13}, "agreement": "Its first level, at 6.43 eV, is 4% below ωB97M-V's vertical ionisation energy without its spin–orbit shift. Its peak is 20% above that on Hartree–Fock's levels, and its rate at kT = 3 eV is 54% above theirs."}, "in_ωB97M-V": {"dipole_moment_D": 0.77, "mean_polarisability_Å³": 20.0}, "atoms_in_ωB97X-D3(BJ)_Å": "W 0.000 0.000 0.000; C -1.405 3.627 0.199; C -1.218 2.706 -1.013; C -2.565 2.403 -1.680; C -0.237 3.321 -2.019; N -0.657 1.457 -0.545; H -1.831 4.592 -0.118; H -0.439 3.814 0.692; H -2.084 3.166 0.932; H -3.024 3.333 -2.050; H -3.253 1.933 -0.961; H -2.428 1.715 -2.528; H -0.083 2.641 -2.870; H 0.737 3.506 -1.542; H -0.632 4.277 -2.398", "notes_on_the_results": {"doubts": ["In the reference determinant of B2GP-PLYP-D3(BJ), W(NtBu) is a mixture of spins (⟨S²⟩ is 2.31, against 2.00 for a pure triplet), which makes B2GP-PLYP-D3(BJ) less sure."]}, "run_times": ["ωB97X-D3(BJ) relaxations of a neutral species, with its vibrations, and its single points in four functionals and with spin–orbit coupling, and its ions at that structure, its Hartree–Fock orbitals and its dipole in small fields, in PySCF (15 atoms): 1,239 s on 8 vCPUs (AMD EPYC).", "ωB97X-D3(BJ) single points of a neutral and its cation, with the neutral's Hartree–Fock orbitals and G0W0 levels, in PySCF (15 atoms): 107 s on 8 vCPUs (Intel Xeon)."]}